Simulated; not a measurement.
{"formula": "FeTc2F8", "space_group": "P-1", "property": "orbital make-up of the electronic states", "method": {"name": "r²SCAN+U (U = 2.5 eV on Fe), with Löwdin's projections of the states", "program": "our DFT code", "known_error": "In our tests on eleven compounds of Cr to Ni, VASP's U, which acts on other orbitals than our DFT code's, gave the d states 1 to 9 points more of the valence edge, in one made the lowest empty state another band's, and moved the d states' centre up by up to 0.4 eV and the anion's p down by up to 0.6 in the five where those were compared, while another choice of orbitals often changes a share by 10 to 60% of itself."}, "notes": ["Our DFT code projects the states on free atoms' orbitals, made orthogonal by Löwdin's method, and our own script averages over energy, so counts and shares are approximate.", "A shell's centre is the mean energy of the middle 80% of its filled states, over all its element's atoms, and its marks are the means around their 10% and 90% points. Its count includes its share of the bonds, so a formally empty shell has one too.", "What a shell has below the lowest energy that is counted, as in the 2s bands of N, O and F, is left out, so its count can be short.", "Energies are from the valence-band top, and states are counted down to −12 eV. A shell may have gaps between its marks, so its centre is a mean and needn't be a level. Weight in a distant band can pull a mark far out, and the centre too.", "The U lowers the filled states of the shell that it acts on and raises the empty ones, so these figures depend on its size.", "The shares of the highest filled and the lowest empty state are means over any states that are degenerate with them. Those within 0.3 eV can differ, since a flatter band nearby can outweigh that state.", "The rest of the states lies in shells that aren't named, such as most elements' outer s, or in no orbital, as between the atoms. Most metals' empty p shells aren't projected on, so their neighbours' counts and shares take in part of that weight.", "The remaining notes are on the crystal's structure and ground state.", "r²SCAN+U can choose the wrong magnetic order, or give one to a crystal that really has none."], "caution": "The crystal's structure or ground state is in some doubt; see the notes after the results.", "values": {"filled_shells": {"Fe 3d": {"electrons_per_atom": 6.1, "centre_eV": -3.26, "lower_mark_eV": -6.6, "upper_mark_eV": -0.3}, "Tc 4d": {"electrons_per_atom": 4.9, "centre_eV": -4.07, "lower_mark_eV": -7.3, "upper_mark_eV": -1.2}, "F 2p": {"electrons_per_atom": 5.6, "centre_eV": -5.29, "lower_mark_eV": -7.2, "upper_mark_eV": -3.4}}, "shares_within_0.3_eV_of_the_valence_band_top_percent": {"Fe 3d": 93, "F 2p": 5, "Tc 4d": 2, "the rest": 1}, "shares_within_0.3_eV_of_the_conduction_band_bottom_percent": {"Tc 4d": 85, "F 2p": 13, "Fe 3d": 1, "the rest": 1}, "shares_of_the_highest_filled_state_percent": {"Fe 3d": 93, "F 2p": 5, "Tc 4d": 1, "the rest": 1}, "shares_of_the_lowest_empty_state_percent": {"Tc 4d": 83, "F 2p": 16, "Fe 3d": 1, "the rest": 1}}, "structure": {"cell": {"a": 5.286, "b": 5.333, "c": 5.43, "alpha": 80.85, "beta": 87.23, "gamma": 81.77}, "sites": [["Fe", "1a", 0, 0, 0], ["Tc", "2i", 0.1943, 0.4307, 0.4534], ["F", "2i", 0.1416, 0.1551, 0.2716], ["F", "2i", 0.2192, 0.6516, 0.1345], ["F", "2i", 0.2591, 0.1736, 0.7486], ["F", "2i", 0.3573, 0.6656, 0.6098]], "relaxed_in": "r²SCAN+U (U = 2.5 eV on Fe)", "starting_structure": "a calculated one from the Alexandria database"}, "ground_state": {"method": "r²SCAN+U", "program": "our DFT code", "energy_above_hull_meV_per_atom": 14, "magnetic_order": "antiferromagnetic"}, "notes_on_the_results": {"notes": ["The remaining notes are on the crystal's structure and ground state.", "The crystal's relaxation began in space group C2/m with 11 atoms in the primitive cell, and didn't keep that symmetry.", "The electrons with a U may settle in several states, and this is the lowest that a search found in this cell.", "The crystal has moments on Tc, which has no U, and in our tests on such compounds the gap in r²SCAN+U was typically a third of HSE06's."]}, "run_times": {"this_property": ["Our DFT code, r²SCAN+U single point with density of states (22 atoms, 75 k-points, 726-point k-mesh for the density of states, spin-polarised): 3.0 min on 16 vCPUs (Intel Xeon)."]}}